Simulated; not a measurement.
{"formula": "Ra2LaSbO6", "space_group": "Fm-3m", "property": "spin–orbit splittings at the band edges", "method": {"name": "r²SCAN with spin–orbit coupling", "program": "dft", "known_error": "In our tests on 11 semiconductors with no atom heavier than tellurium, r²SCAN's split-off energies were typically 5% under the measured ones (in Carrier and Wei, arXiv:cond-mat/0403409), while its gaps are usually too narrow, and its spin splittings have had only one test against measurement (Sakano et al., arXiv:1205.3005)."}, "notes": ["The bands, and so the gap, were made self-consistent with spin–orbit coupling, with no atom moved.", "The crystal has an inversion, which with time reversal keeps every level twofold, so no band's spins are split.", "The remaining notes are on the crystal's structure and ground state.", "Nearly all the compounds of Ra from which the hull is built are copies of like elements' compounds, so a missing competing phase is likelier than usual.", "The gap in r²SCAN is typically 20 to 30% too narrow, by our tests."], "structure": {"cell": {"a": 8.739}, "sites": [["Ra", "8c", 0.25, 0.25, 0.25], ["La", "4a", 0, 0, 0], ["Sb", "4b", 0.5, 0.5, 0.5], ["O", "24e", 0.2709, 0, 0]], "relaxed_in": "r²SCAN", "starting_structure": "a guess, made by putting other elements into another crystal's structure, with its cell estimated from like compounds, by learned potentials and a fit to DFT's volumes"}, "values": {"r²SCAN_gap_without_the_coupling_eV": 4.62, "r²SCAN_gap_with_the_coupling_eV": 4.63, "valence_top_at": "Γ", "conduction_bottom_at": "Γ", "valence_spin_splitting_meV": 0, "valence_spin_splitting_coefficient_α_eV_Å": 0, "conduction_spin_splitting_meV": 0, "conduction_spin_splitting_coefficient_α_eV_Å": 0}, "ground_state": {"method": "r²SCAN", "program": "dft", "energy_above_hull_meV_per_atom": 0, "magnetic_order": "none"}, "notes_on_the_results": {"notes": ["Without the coupling, the valence edge at Γ has three levels within 1.0 meV. With it, the second pair of levels there lies under 1 meV lower than the first, and the third 17 meV lower. The closest fit to one threefold level has a split-off energy of 17 meV. That doesn't count as a value, since unrelated levels can fit so small an energy by chance.", "Without the coupling, the conduction edge isn't a threefold level that lies clear of the other bands, so it gets no split-off energy.", "The remaining notes are on the crystal's structure and ground state.", "The crystal's relaxation began in space group R-3 with 10 atoms in the primitive cell, and ended within 0.03 Å of the higher symmetry of space group Fm-3m."]}, "run_times": {"this_property": ["r²SCAN+SOC single point with band energies (10 atoms, 4×4×4 k-mesh, with a search for the band edges over many further k-points): 69 s on 16 vCPUs (Intel Xeon)."]}}